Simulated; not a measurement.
{"what": "Modifying a surface, as before an etch: O replaced by 2 Br, on a rearranged form of bare monoclinic ZrO₂(001)", "coverage": "3 exchanges in the cell, which is 2.8 per nm², or 3/4 for each (1×1) cell of the unreconstructed face", "series": "The coverage changes, through 1, 3 and 6 in the cell.", "method": "Plane-wave PAW DFT in our DFT code, with a smooth cutoff centred on 570 eV, a Γ-centred 2×2 mesh, a dipole correction, and Gaussian smearing of 0.02 eV, extrapolated to zero. Slabs and gases were relaxed in r²SCAN+rVV10. RPBE, rev-vdW-DF2 and HSE06 are single points on the r²SCAN+rVV10 structures and lattice, and of those only rev-vdW-DF2 has dispersion. The cell keeps the untreated lattice, so a modified layer can be strained. Energies have no zero-point, thermal or spin–orbit terms, and none is a barrier. Each slab's energy had a search for lower electronic states, spin-polarised ones included (a lighter one in HSE06). Each gas is the lowest of a few shapes, in each functional's own lowest spin, which needn't be the measured ground state.", "starting_surface": "Zr₃₂O₆₄, over 107.3 Å². The slab was cut from the bulk crystal, with 4 trilayers, of which the lowest is held. Its back is bare and relaxed. All that, and any count in its name, describes the surface as it was first made. A further search with nothing added, on learned potentials and then in DFT, found a rearranged form, which is the start here. Its energy against the first, in eV a cell, is -0.31 in r²SCAN+rVV10, -0.10 in RPBE and -0.19 in rev-vdW-DF2. Back bonds broken: 2 Zr–O. New ones: 2 Zr–O. A real surface needn't have this form.", "search": "Basin hopping with short anneals, on the learned potentials PET-MAD-XS and PET-MAD-S (1.6), which have no spin, tried 6,114 structures, with the added atoms on the surface, in its bonds and beneath it. From the lowest, 200 more were tried on another learned potential. The lowest from a search that began on the surface as it was first made was a start and a candidate too. The lowest structures on like materials and with other added elements were also tried here, first on a learned potential. The surface's own atoms could move, but none was added or lost beyond the exchange, which fixes only the net composition. A structure didn't count if a molecule had come off, if two like added atoms had bonded, if one lay among the held atoms, or if it stood over 6 Å above the starting top. DFT calculated 22 of them and relaxed 14, with PET-MAD-S choosing the optimiser's steps. The lowest in this cell needn't be the real surface's form, nor one that it can reach.", "known_errors": "This surface's values haven't been checked against measurements. On elemental metals, r²SCAN+rVV10 overbound 14 measured adatoms by a mean 12% of their bonds (0.41 eV), and RPBE erred by 5%. Against nine measured enthalpies of reactions among main-group gases, the bare electronic energies were off by a mean 2% (0.16 eV) in r²SCAN+rVV10, 8% in RPBE, 5% in rev-vdW-DF2 and 2% in HSE06. Against four of tungsten's fluorides, which also lack spin–orbit coupling, r²SCAN+rVV10 overbound by a mean 7% (0.9 eV). Removal energies haven't been checked against measurements, and aren't etch rates. They can jump by several eV between coverages, with how well the hole heals. Of about 1,600 whose remaining atoms another calculation also reached, a fifth were over 10% lower with the rest in its lowest known form. RPBE's removal energies can be far below the others'. In one test each on Si, TiN and HfO₂, relaxing the slabs in RPBE at its own volume raised them by 1, 5 and 19% (up to 0.65 eV), which closed under a fifth of that difference. A second search, twice as hard and from another seed, ended over 0.05 eV a cell above or below the first in 3 of 78 plain overlayers, and in 33 of 76 rebuilt layers. Those 33 differed by a median 3% of the mean reaction energy (0.04 eV), and four by over 10%. On the same structures and one k-point, VASP differed from our DFT code by a mean 0.7% in both 173 reaction energies (0.01 eV) and 100 removal energies (0.03 eV). Lower structures can still have been missed. A rebuilt layer's shift of levels depends on the structure that its search ended in, which all the methods share. In 76 such layers a second search moved it by a mean 22% (0.24 eV) in r²SCAN+rVV10, and by up to 2 eV, with a change of sign. It moved 78 plain overlayers' shifts by a mean 4%, and seven of those by 0.05 to 0.5 eV.", "lowest_structure_in_r²SCAN+rVV10": "Back bonds broken in the cell, besides those of the atoms that were exchanged: 4. Added atoms that lie beneath a neighbour: 0. Atoms other than H, N, O, S and halogens that lie over 1.2 Å from the starting places that they best match: 1 Zr (up to 1.8 Å). New bonds among the surface's own atoms: 3 Zr–O. These changes count from the rearranged start. Of the back bonds of the surface as it was first made it breaks fewer (2), so some may only undo that rearrangement.", "reaction_energies_eV (negative is downhill)": [{"reaction": "O(surface) + 2 HBr(g) → 2 Br(surface) + H₂O(g)", "mean_from_the_starting_surface": {"r²SCAN+rVV10": -1.97, "RPBE": -0.92, "rev-vdW-DF2": -1.67, "HSE06": -1.56}, "methods_on_its_sign": "they agree", "mean_from_1_to_3_in_the_cell": {"r²SCAN+rVV10": -1.4, "RPBE": -0.38, "rev-vdW-DF2": -1.13, "HSE06": -1.03}}, {"reaction": "O(surface) + Br₂(g) → 2 Br(surface) + 1/2 O₂(g)", "mean_from_the_starting_surface": {"r²SCAN+rVV10": -0.54, "RPBE": 0.49, "rev-vdW-DF2": -0.13, "HSE06": -0.03}, "methods_on_its_sign": "they disagree, though the two with dispersion agree"}], "taking_off_an_atom": {"about": "The energy to take one atom of the surface into the gas, alone or with ligands from within 5 Å. PET-MAD-S ranked up to 12 unlike atoms that have enough within that reach, mostly with only their own and the nearest others, and DFT relaxed what the easiest of those left behind. That had no further search, so each value is an upper bound on its reaction's energy in this cell. A lone atom was taken from a modified site. Bonds and moves are net changes, since a like atom can drop into the hole. Only these products were tried.", "from_this_surface": [{"leaves_as": "ZrBr₄(g)", "its_unpaired_electrons_in_r²SCAN+rVV10": 0, "energy_eV": {"r²SCAN+rVV10": 4.3, "RPBE": 1.26, "rev-vdW-DF2": 3.68, "HSE06": 2.9}, "methods_on_the_sign": "they agree", "bonds_cut": {"Zr–O": 3, "Zr–Br": 6}, "net_bonds_gained_by_the_rest": {"Zr–O": 3}, "its_ligands": "It had 2 of its 4 ligands, and took 2 from other atoms.", "atoms_tried": 4, "largest_move_of_the_rest_Å": 1.65}]}, "the_modified_layer": {"about": "All in r²SCAN+rVV10, as means over each group. For the surface's own atoms, two numbers are the values before and after the modification. Bonds are judged by distance. A back bond joins two of the starting surface's atoms, other than H and terminal groups, and counts as broken once it's 25% longer or another atom has gone into it. ICOHP (more negative for a stronger covalent bond, and not a bond energy) and the bond order ICOBI come from our DFT code's own, still provisional projection, and compare only between bonds of the same elements. Bader's charges are left out where their basins are in doubt. Löwdin's depend on the projection, and show only trends.", "added_atoms": [{"atoms": "4 Br, bonded to 2 Zr", "height_over_those_Å": 1.99, "Bader_charge_e": -0.64, "Löwdin_charge_e": -0.28, "Br–Zr": {"length_Å": 2.763, "range_Å": [2.7, 2.85], "ICOHP_eV": -2.82, "ICOBI": 0.49}}, {"atoms": "1 Br, bonded to 3 Zr", "height_over_those_Å": 1.08, "Bader_charge_e": -0.67, "Löwdin_charge_e": -0.29, "Br–Zr": {"length_Å": 2.923, "range_Å": [2.76, 3.04], "ICOHP_eV": -2.03, "ICOBI": 0.34}}, {"atoms": "1 Br, bonded to 1 Zr", "height_over_those_Å": 2.48, "Bader_charge_e": -0.6, "Löwdin_charge_e": -0.31, "Br–Zr": {"length_Å": 2.526, "ICOHP_eV": -4.72, "ICOBI": 0.98}}], "lowest_and_highest_added_atom_over_the_starting_top_Å": [0.26, 2.63], "mean_distance_to_the_nearest_like_added_atom_Å": {"Br": 3.49}, "the_surface's_atoms": [{"atoms": "2 Zr, bonded to 1 Br of the added atoms", "rise_Å": -0.15, "Bader_charge_e": [2.62, 2.61], "change_of_Löwdin_charge_e": -0.07, "back_bonds_an_atom": {"before": 6.0, "kept": 5.5, "lost_in_the_exchange": 0.5}, "kept_back_bonds": {"to": "O", "length_Å": [2.146, 2.117], "ICOHP_eV": [-4.39, -4.56], "ICOBI": [0.588, 0.595]}}, {"atoms": "5 Zr, bonded to 2 Br of the added atoms", "rise_Å": 0.19, "Bader_charge_e": [2.61, 2.56], "change_of_Löwdin_charge_e": -0.12, "back_bonds_an_atom": {"before": 5.4, "kept": 3.6, "broken": 0.8, "lost_in_the_exchange": 1.0, "new": {"O": 0.6}}, "kept_back_bonds": {"to": "O", "length_Å": [2.133, 2.129], "ICOHP_eV": [-4.42, -4.59], "ICOBI": [0.591, 0.622]}}], "broken_back_bonds_in_the_cell": 4}, "levels_eV": {"about": "The edges are the highest filled and lowest empty levels on the mesh, from the vacuum over the top face. The whole slab's are often states of its untreated back, so the upper half's take only levels with a third or more of their weight above about the starting slab's middle, and can jump by 1 eV or more as a level crosses that share. They are a thin slab's, which may be surface states, and aren't the bulk's ionisation energy or electron affinity.", "edges": {"r²SCAN+rVV10": {"before": {"whole_slab": [-7.68, -3.7], "upper_half": [-8.02, -3.51]}, "after": {"whole_slab": [-7.53, -4.0], "upper_half": [-7.53, -3.98]}}, "HSE06": {"before": {"whole_slab": [-8.43, -3.37], "upper_half": [-8.76, -3.16]}, "after": {"whole_slab": [-8.02, -3.62], "upper_half": [-8.02, -3.62]}}}, "rise_of_the_vacuum_level_over_the_held_atoms'_potential": {"r²SCAN+rVV10": 0.29, "RPBE": 0.32, "rev-vdW-DF2": 0.21, "HSE06": 0.24}}, "other_structures": {"others_that_r²SCAN+rVV10_relaxed_to_within_0.01_to_0.2_eV_a_cell": 1, "some_with_other_sites_or_bonds (which needn't be the next lowest)": [{"r²SCAN+rVV10_energy_above_this_one_eV_a_cell": 0.76, "added_atoms": "6 Br bonded to 2 Zr. Broken bonds of the surface's own: 0."}]}, "structure": {"about": "Relaxed in r²SCAN+rVV10, in Cartesian Å, and without its 56 deepest atoms.", "cell": [[10.255, 0.0, 0.0], [0.0, 10.464, 0.0], [0.0, 0.0, 29.0]], "added": ["Br 5.52 0.99 14.71", "Br 3.18 3.51 12.99", "Br 8.49 3.69 12.98", "Br 2.80 7.08 12.79", "Br 8.21 7.12 12.75", "Br 2.65 0.28 12.34"], "others": ["Zr 5.40 0.51 12.23", "O 7.35 1.14 11.92", "O 5.90 9.18 11.88", "O 0.07 9.52 11.76", "O 5.76 4.44 11.42", "O 0.84 4.42 11.28", "Zr 4.02 5.31 11.08", "Zr 9.43 5.33 11.05", "Zr 8.98 0.26 11.03", "Zr 1.48 8.47 10.83", "Zr 6.86 2.94 10.76", "Zr 1.77 2.69 10.71", "Zr 6.75 7.94 10.60", "O 5.19 1.72 10.57", "O 0.02 1.67 10.46", "O 0.17 6.98 10.39", "O 5.15 6.83 10.37", "O 3.33 3.86 9.83", "O 8.26 9.22 9.81", "O 8.47 3.99 9.79", "O 3.06 9.04 9.62", "O 2.87 6.35 9.49", "O 8.02 6.52 9.49", "O 7.97 1.32 9.35", "O 2.71 1.38 9.33", "O 0.64 9.12 9.04", "O 5.94 8.82 8.91", "O 6.09 3.53 8.88", "O 0.94 3.50 8.88", "Zr 4.38 2.33 8.56", "Zr 4.23 7.63 8.53", "Zr 9.53 7.65 8.50", "Zr 9.52 2.39 8.43", "Zr 2.14 4.96 8.14", "Zr 2.16 10.25 8.11", "Zr 7.24 5.02 8.10", "Zr 7.22 10.23 8.10"]}, "run_times": ["r²SCAN+rVV10 relaxation of the starting surface in our DFT code, with other functionals' single points, 2 runs (96 atoms): 742 to 1,550 s each on 16 vCPUs (Intel Xeon).", "r²SCAN+rVV10 relaxations of a gas in our DFT code, with other functionals' single points, 5 runs (2 to 5 atoms): 143 to 800 s each on 8 vCPUs (AMD EPYC, Intel Xeon).", "relaxations with the treatment undone, on the learned potential PET-MAD-S (1.6): 104 s on 16 vCPUs (AMD EPYC 9755).", "HSE06 single points in our DFT code, from r²SCAN+rVV10's states (96 atoms): 938 s on 32 vCPUs (Intel Xeon).", "basin hopping on the learned potentials PET-MAD-XS and PET-MAD-S (1.6), 3 runs (99 atoms): 1,263 to 1,589 s each on 16 vCPUs (AMD EPYC).", "random changes to structures, with no calculation: 9 s on 4 vCPUs (AMD EPYC).", "relaxations with a learned potential, and not DFT, 3 runs (99 atoms): 1 to 23 s each on one shared H100.", "r²SCAN+rVV10 relaxations of a coverage's candidates in our DFT code, with other functionals' single points (99 atoms): 1,724 s on 16 vCPUs (AMD EPYC).", "r²SCAN+rVV10 relaxations of the surfaces that products leave behind, in our DFT code, with other functionals' single points (94 atoms): 371 s on 16 vCPUs (AMD EPYC).", "HSE06 single points in our DFT code, from r²SCAN+rVV10's states (99 atoms): 75 s on one H100."]}